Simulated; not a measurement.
{"formula": "GdFeON", "space_group": "Pca2_1", "property": "relaxed structure and formation energy", "method": {"name": "r²SCAN", "program": "dft", "known_error": "On compounds other than oxides and halides in our tests, it missed measured formation enthalpies by 0.06 eV per atom and volumes by 1.6% on average. Its competing phases and elements may have used any of our builds. Put on one zero, their energies agreed within 0.13 meV per atom in nine of ten, but about one magnetic run in fifty ended in another state."}, "notes": ["The hull is built from a list of measured and predicted phases of these elements, in the same method. Most of those were relaxed by a learned potential and then loosely by DFT, which in a few left the potential's cell as it was.", "In our tests the cohesive energies of 22 transition metals missed by 0.4 eV per atom on average, and a compound carries its elements' errors in proportion.", "Our list of phases has no other structure of this formula, so none was compared.", "r²SCAN can choose the wrong magnetic order, or give one to a crystal that really has none."], "caution": "Some of these results are doubtful; see the notes after them.", "structure": {"cell": {"a": 5.567, "b": 7.725, "c": 5.453}, "sites": [["Gd", "4a", 0.0239, 0.1467, 0], ["Fe", "4a", 0.0993, 0.468, 0.3835], ["O", "4a", 0.2503, 0.9815, 0.7559], ["N", "4a", 0.1196, 0.3871, 0.718]], "relaxed_in": "r²SCAN", "before_relaxation": {"source": "a calculated one from the Open Quantum Materials Database", "space_group": "Pca2_1", "cell": {"a": 5.758, "b": 7.765, "c": 5.678}, "sites": [["Gd", "4a", 0.0275, 0.1448, 0], ["Fe", "4a", 0.0977, 0.4613, 0.3912], ["O", "4a", 0.2488, 0.9744, 0.757], ["N", "4a", 0.1229, 0.3828, 0.7233]]}}, "values": {"formation_energy_eV_per_atom": -1.824, "energy_above_hull_meV_per_atom": 93, "cohesive_energy_eV_per_atom": 5.9, "band_gap_eV": 1.26, "gap_is_direct": false, "least_direct_gap_eV": 1.36, "density_g_per_cm3": 6.89, "volume_Å3_per_atom": 14.65, "magnetic_order": "antiferromagnetic", "kind_of_order_is_decided_in_this_method": false, "net_moment_μB_per_formula_unit": 0.0, "dimensions_of_bonding": 3, "is_polar": true, "nearest_neighbours_Å": {"Fe–N": 1.88, "Gd–O": 2.23}, "neighbours": {"Gd": "4 O at 2.23 to 2.29 Å, 2 N at 2.47 and 2.97 Å and 3 Fe (1 at 3.12, 1 at 3.27 and 1 at 3.31 Å)", "Fe": "3 N (1 at 1.88, 1 at 1.91 and 1 at 1.93 Å), 4 Fe (2 at 2.83 and 2 at 2.98 Å) and 3 Gd (1 at 3.12, 1 at 3.27 and 1 at 3.31 Å) [FeN₃ trigonal plane; 2 more Fe at 3.20 Å]", "O": "4 Gd at 2.23 to 2.29 Å", "N": "3 Fe (1 at 1.88, 1 at 1.91 and 1 at 1.93 Å) and 2 Gd at 2.47 and 2.97 Å"}, "shortest_distances_of_other_pairs_Å": {"Gd–Gd": 3.56}, "lowest_mixture_of_other_formulas": [{"formula": "Gd2O3", "space_group": "Ia-3", "share_of_atoms": 0.417, "formation_energy_eV_per_atom": -3.722, "structure_is_from": "the Materials Project"}, {"formula": "Gd2FeN3", "space_group": "Immm", "share_of_atoms": 0.25, "formation_energy_eV_per_atom": -1.305, "structure_is_by_analogy": true}, {"formula": "FeN", "space_group": "F-43m", "share_of_atoms": 0.226, "formation_energy_eV_per_atom": -0.15, "structure_is_from": "the Materials Project"}, {"formula": "Fe8N", "space_group": "I4/mmm", "share_of_atoms": 0.107, "formation_energy_eV_per_atom": -0.06, "structure_is_from": "the Materials Project"}], "energy_above_that_mixture_meV_per_atom": 93}, "notes_on_the_results": {"notes": ["DFT reaches this structure both by itself and after a learned potential has taken the relaxation's first steps. No distortion of lower symmetry was looked for, except any that an order of spins or orbitals brings, so the crystal may be unstable against one.", "Through its 4 O and 2 N, Gd shares edges with 6 Gd and 1 Fe, and corners with 2 Gd (Gd–O–Gd 128°) and 4 Fe. Through its 3 N, Fe shares an edge with 1 Gd, and corners with 4 Gd and 6 Fe (Fe–N–Fe 96 to 113°).", "The formation energy is relative to ferromagnetic hcp Gd, ferromagnetic bcc Fe, O₂ molecules and N₂ molecules.", "The magnetic order is undecided, since the lowest states are too close to rank with confidence.", "The gap depends on the order: in r²SCAN and on the same k-points, another state, with a net moment of 3.5 μB per formula unit, has a gap that is 0.17 eV narrower.", "A non-collinear magnetic order, of which none was calculated, is likely to be lower.", "The band gap is indirect, from a point near k = (0.34, 0.18, 0.26) to the zone-boundary point k = (0, 0.5, 0). The least direct gap lies at the zone-boundary point k = (0.5, 0.5, 0). Here k is in the reciprocal axes of the conventional cell.", "Without a U, the gap in r²SCAN of a compound with moments on an open d shell can be several times too narrow."]}, "run_times": {"relaxation_and_ground_state": ["The learned potential PET-OMat, first guess at the structure, which DFT may not use (16 atoms): 8 s on 4 vCPUs (AMD EPYC).", "r²SCAN single point, 2 runs (16 atoms, 36 k-points, spin-polarised): 30 to 34 s each on 4 vCPUs (AMD EPYC).", "r²SCAN single point, 65 runs (spin-polarised): from 19 s to 96 s (both of those: 16 atoms, 150 k-points, light settings) on 16 vCPUs (Intel Xeon), summing to 49 min.", "r²SCAN relaxation, 7 runs (spin-polarised): from 30 s (16 atoms, 36 k-points, 6 steps) to 1.9 min (32 atoms, 45 k-points, 8 steps) on 16 vCPUs (Intel Xeon), summing to 8.3 min.", "r²SCAN single point with band energies, 4 runs (16 atoms, 192 k-points, spin-polarised): from 49 s (bands at 6 k-points) to 1.9 min (bands at 77 k-points) on 16 vCPUs (Intel Xeon), summing to 5.4 min.", "Together these used 17 vCPU-hours."]}}